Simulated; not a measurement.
{"material": "amorphous La₀.₅Si₀.₅O₁.₅N₀.₁₇ on Si", "family": "amorphous insulators on silicon, germanium and other cubic channels", "design": {"channel": "Si", "host": "La", "guest": "Si", "share": 0.5, "nitrogen": 0.1}, "what": "band alignment of amorphous La₀.₅Si₀.₅O₁.₅N₀.₁₇ and Si(001), as the mean of 10 stacks", "method": "A stack is periodic, with two abrupt interfaces on Si(001), and has no native oxide, interlayer, hydrogen or fixed charge. The insulator has just enough extra anions to take the electrons of the faces' cut bonds. The insulator was melted and quenched between the faces by the learned potential PET-MAD, with every mass set to 25 u, under restraints that keep the channel whole, its back bonds free of anions, the anions apart and the film unpolarised. Then r²SCAN relaxed it for up to about eight steps at one k-point, with the channel's inner planes held, and lined up the two sides by the potentials at their atoms. The insulator's edges are medians over 6 cells of the glass alone, which PET-MAD quenched and r²SCAN relaxed. They are from PBE0 with 1/ε∞ of exact exchange, in one snapshot of PET-MAD's zero-point and 300 K vibrations. The channel's edges are HSE06's at r²SCAN's lattice, with the valence edge raised as spin–orbit coupling raises r²SCAN's. The code is our DFT code, but for the channel's lattice and spin–orbit shift and the glass's ε∞, which are VASP's. The optical permittivity is from r²SCAN in VASP.", "check_against_measurements": {"summary": "This method failed its check, against internal photoemission from one group on 12 channels and photoemission from seven groups on silicon. Between channels, a change in the insulator's conduction edge over the channel's valence edge was 0.68 eV off (root mean square), where 0.5 was allowed and predicting no change gives 0.70. A change of insulator was 0.69 eV off for electrons, against 0.64, and 0.87 for holes, against 0.92. Without silica, both were about twice as far off as predicting no change. Against internal photoemission, the conduction edges of insulators other than silica lay 0.5 eV too low on silicon, on average, and 0.5 eV too high on germanium. Barriers for holes were 0.7 eV too high on average, and Al₂O₃'s and HfO₂'s on silicon 0.9 to 2.3 eV too high. Nine of the alloy channels weren't compared, SiGe among them. The channel's gap, which the barrier for electrons subtracts, is unchecked, as are the density, the permittivity and the bonds.", "properties": {}}, "caveats": ["The potential feels no long-range field, and it sets where the ions near the interface end up, and so the interface's dipole. Melting eight pairs again in r²SCAN moved their mean barriers by up to 0.7 eV, and the standard errors leave that out.", "A stack has a gap if r²SCAN gives it over 0.3 eV at its one k-point. The others are averaged in, and the mean is unsound if they are the majority.", "By our own rule, a cell is partly crystallised if its cations' strongest Bragg peak is over half a perfect crystal's. Glassy ones have 0.15 to 0.4 of it, and some lie between.", "The hybrid's gaps of these glasses can miss those of real films by about 2 eV either way. Silica's is 9.9 eV against a measured 8.9 (Afanas'ev and Stesmans, 2000)."], "against_photoemission": "This very pair wasn't compared. In the check's AlLaO₃ on Si, the insulator's conduction edge over the channel's valence edge is within 0.1 eV of one group's measured value, and the barrier for holes is 0.36 eV above what follows from that group's gap of the insulator. In the check's Si₀.₆Hf₀.₄O₂ on Si, the insulator's conduction edge over the channel's valence edge is 0.28 eV above one group's measured value, and the barrier for holes is 1.22 eV above one group's measured value. In the check's LaLuO₃ on Si, the insulator's conduction edge over the channel's valence edge is 0.12 eV below one group's measured value, and the barrier for holes is 0.21 eV above what follows from that group's gap of the insulator. In the check's LaScO₃ on Si, the insulator's conduction edge over the channel's valence edge is 0.18 eV below one group's measured value, and the barrier for holes is within 0.1 eV of what follows from that group's gap of the insulator. In the check's SiO₂ on Si, the insulator's conduction edge over the channel's valence edge is 0.11 eV below the median of 3 series of measurements (whose values span 0.2 eV), and the barrier for holes is 1.13 eV above the median of 5 series of measurements (whose values span 0.5 eV). Nitrogen moves the valence edge, and this design may miss by another amount.", "percent_of_stacks_with_a_gap": 70.0, "channel_gap_ev": 1.117, "values": {"electron_barrier_ev": 2.485, "hole_barrier_ev": 2.115, "insulator_gap_ev": 5.718, "density_g_cm3": 4.542, "optical_permittivity": 3.341}, "standard_errors_of_sampling": {"electron_barrier_ev": 0.163, "hole_barrier_ev": 0.242, "insulator_gap_ev": 0.171, "density_g_cm3": 0.046, "optical_permittivity": 0.04}, "standard_deviation_between_stacks_ev": 0.478, "with_the_glass_edges_from": {"r2scan": {"electron_barrier_ev": 1.727, "hole_barrier_ev": 1.04}, "hse06": {"electron_barrier_ev": 2.115, "hole_barrier_ev": 1.633}, "dielectric_dependent_pbe0_at_rest": {"electron_barrier_ev": 2.625, "hole_barrier_ev": 2.285}}, "partly_crystallised_but_counted_with_the_rest": {"stacks": "0 of 10", "cells_of_the_glass": "0 of 6"}, "definitions": "The barrier for holes is the channel's valence edge less the insulator's, and that for electrons is the insulator's conduction edge less the channel's. By our own rule, the glass's valence edge passes over one filled level for every 20 anions, which in oxides usually puts it 0.2 to 0.7 eV under the highest, and with nitrogen can put it further. Its conduction edge passes over up to as many empty levels that are spread over fewer than ten atoms.", "run_times": ["r²SCAN and HSE06 on the channel's crystal in our DFT code (8 atoms): 26 s on 16 vCPUs (Intel Xeon).", "melt, quench and vibrations of the glass with PET-MAD, 6 runs (101 atoms): 1,865 to 2,825 s each on 4 vCPUs (AMD EPYC).", "r²SCAN relaxation of the glass in our DFT code, 6 runs (101 atoms): 283 to 578 s each on 16 vCPUs (AMD EPYC, Intel Xeon).", "levels of the glass in our DFT code, once with HSE06 and twice with dielectric-dependent PBE0, 6 runs (101 atoms): 199 to 437 s each on 16 vCPUs (AMD EPYC, Intel Xeon).", "melt and quench of the insulator on the channel with PET-MAD, 10 runs (215 atoms): 561 to 1,284 s each on 16 vCPUs (AMD EPYC, Intel Xeon).", "r²SCAN relaxation of the stack in our DFT code, 10 runs (215 atoms): 144 to 646 s each on 16 vCPUs (AMD EPYC, Intel Xeon)."]}